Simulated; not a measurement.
{"formula": "AgIn2AsSe2", "space_group": "I-4m2", "property": "band gap under pressure", "method": {"name": "r²SCAN+rVV10, from cells of slightly less and more volume with the shape and atoms relaxed, at 0 K", "program": "dft", "known_error": "In our tests of r²SCAN on nine mostly stiff crystals without moments, the gap's dE/d ln V was on average 1.0 eV from the measured one and its dE/dP 7 meV per GPa, though a soft crystal's error per GPa can be many times that."}, "notes": ["The remaining notes are on the crystal's structure and ground state.", "r²SCAN+rVV10 puts Cu's and Ag's filled d levels too high, so such a compound's gap is typically 0.6 to 1.1 eV too narrow, and can close."], "values": {"gap_slope_with_pressure_meV_per_GPa": null, "gap_slope_with_log_volume_eV": null, "least_direct_gap_slope_with_log_volume_eV": null, "hydrostatic_bulk_modulus_GPa": 55.8}, "structure": {"cell": {"a": 4.247, "c": 18.492}, "sites": [["Ag", "2a", 0, 0, 0], ["In", "4e", 0, 0, 0.3327], ["As", "2c", 0, 0.5, 0.25], ["Se", "4f", 0, 0.5, 0.5841]], "relaxed_in": "r²SCAN+rVV10", "starting_structure": "a calculated one, made by putting other elements into a structure from the Materials Project or the Crystallography Open Database and relaxing it with the learned potential PET-OMat"}, "ground_state": {"method": "r²SCAN+rVV10", "program": "dft", "energy_above_hull_meV_per_atom": 15, "band_gap_eV": 0.05, "magnetic_order": "none"}, "notes_on_the_results": {"notes": ["With 1% less and more volume (steps of 0.01 in ln V), and the shape and atoms relaxed, the pressure changes by +0.57 and −0.55 GPa, which is a bulk modulus of 55.8 GPa. Each 1% of volume changes a by 0.33% and c by 0.33%.", "The r²SCAN+rVV10 gap falls under 0.05 eV, which counts as none, when stretched, so no slope is given. From the squeezed cell to the stretched one, the conduction bands begin 0.072, 0.050 and 0.028 eV above the top of the valence bands."]}, "run_times": {"this_property": ["r²SCAN+rVV10 relaxation in a fixed cell, 5 runs (6 atoms, 512 k-points): from 9 s (1 step) to 18 s (4 steps) on 16 vCPUs (AMD EPYC), summing to 67 s.", "r²SCAN+rVV10 single point with band energies, 3 runs (6 atoms, 243 k-points, bands at 157 k-points): 10 to 14 s each on 16 vCPUs (AMD EPYC), summing to 34 s.", "Together these used 27 vCPU-minutes."]}}